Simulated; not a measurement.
{"formula": "Zr5CuZn4", "space_group": "P4/mmm", "property": "orbital make-up of the electronic states", "method": {"name": "r²SCAN, with Löwdin's projections of the states", "program": "our DFT code", "known_error": "In our tests on 61 crystals, our DFT code and VASP agreed within 0.05 eV on a centre and 1 point on a share nine times in ten, but another choice of orbitals often changes a share by 10 to 60% of itself, and typically moves a centre by 0.1 eV, or by 0.3 for an early metal's d and 0.7 for a metal's p."}, "notes": ["Our DFT code projects the states on free atoms' orbitals, made orthogonal by Löwdin's method, and our own script averages over energy, so counts and shares are approximate.", "A shell's centre is the mean energy of the middle 80% of its filled states, over all its element's atoms, and its marks are the means around their 10% and 90% points. Its count includes its share of the bonds, so a formally empty shell has one too.", "In our tests against measurement (in arXiv:1505.05245 and arXiv:2007.11150), r²SCAN put the d states of Zn and Cd 1.6 to 3.2 eV too high.", "Energies are from the Fermi level, and states are counted down to −12 eV, or −17 for Zr 4d and Zn 3d. A shell may have gaps between its marks, so its centre is a mean and needn't be a level. Weight in a distant band can pull a mark far out, and the centre too.", "Densities of states are of both spins, and are converged to about 5%, except beside narrow peaks and in dips. Those at the Fermi level are averaged over about 0.1 eV, so beside a steep edge they take in its tail.", "The rest of the states lies in shells that aren't named, such as most elements' outer s, or in no orbital, as between the atoms. Most metals' empty p shells aren't projected on, so their neighbours' counts and shares take in part of that weight."], "structure": {"cell": {"a": 3.3, "c": 16.646}, "sites": [["Zr", "1a", 0, 0, 0], ["Zr", "2g", 0, 0, 0.2015], ["Zr", "2g", 0, 0, 0.403], ["Cu", "1d", 0.5, 0.5, 0.5], ["Zn", "2h", 0.5, 0.5, 0.1007], ["Zn", "2h", 0.5, 0.5, 0.3028]], "relaxed_in": "r²SCAN", "starting_structure": "a calculated one from the Alexandria database"}, "values": {"filled_shells": {"Zr 4d": {"electrons_per_atom": 3.5, "centre_eV": -1.69, "lower_mark_eV": -4.7, "upper_mark_eV": -0.3}, "Cu 3d": {"electrons_per_atom": 9.6, "centre_eV": -3.16, "lower_mark_eV": -3.7, "upper_mark_eV": -2.3}, "Zn 3d": {"electrons_per_atom": 9.9, "centre_eV": -7.25, "lower_mark_eV": -7.4, "upper_mark_eV": -7.1}}, "states_at_the_fermi_level_per_eV_per_atom": 0.67, "mean_states_per_eV_per_atom_in_ranges_from_the_fermi_level": {"−1.5 to 0 eV": 0.82, "−0.3 to 0 eV": 0.93, "0 to 0.3 eV": 0.38, "0 to 1.5 eV": 0.65}, "shares_at_the_fermi_level_percent": {"Zr 4d": 74, "Cu 3d": 5, "the rest": 21}, "states_at_the_fermi_level_per_eV_per_atom_of_its_element": {"Zr 4d": 1.0, "Cu 3d": 0.32, "Zn 3d": 0.008}}, "ground_state": {"method": "r²SCAN", "program": "our DFT code", "energy_above_hull_meV_per_atom": 21, "magnetic_order": "none"}, "notes_on_the_results": {"notes": ["Within 1.5 eV of the Fermi level the density of states, per eV and atom and averaged over about 0.1 eV, is highest (1.02) at −0.25 eV. It stays above half of that from −2.23 to +0.08 eV, which reaches beyond those 1.5 eV. Within 1.5 eV of the Fermi level it is lowest (0.21) at +0.30 eV."]}, "run_times": {"this_property": ["Our DFT code, r²SCAN single point with density of states (10 atoms, 363 k-points, 1,600-point k-mesh for the density of states): 18 s on 16 vCPUs (AMD EPYC)."]}}